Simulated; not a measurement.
{"formula": "Tl3Ce3PaS8", "space_group": "R-3m", "property": "Bader charges", "method": {"name": "r²SCAN+rVV10, with Bader's analysis of the density", "program": "our DFT code", "known_error": "In our tests on over 100 crystals, our DFT code's and VASP's mean charges of an element differed by 0.01 e in the median, and by about 0.3 e at most, in perchlorates, where our DFT code's match a calculation with all the electrons."}, "notes": ["A Bader charge is not an oxidation state: in a salt it's usually smaller, and in an alloy it also counts how the atoms share the space.", "Our own script averages the atoms' charges, and gives any maximum of the density on a bond between two like atoms of a non-metal or metalloid to those atoms.", "The values leave out spin–orbit coupling.", "The remaining notes are on the crystal's structure and ground state.", "Few compounds of Pa have been made, so a missing competing phase is likelier than usual.", "r²SCAN leaves the 4f electron of trivalent Ce at the Fermi level, which can make an insulator a metal. A partly filled 4f shell has several states in r²SCAN, and a calculation can end in one that is up to 0.1 eV per atom above the lowest.", "A partly filled 5f shell has several states in r²SCAN, and a calculation can end in one that is up to 0.1 eV per atom above the lowest, with another gap and another ranking of the magnetic orders.", "r²SCAN puts the filled 5f levels of protactinium too high and the empty ones too low, so the real gap may be much wider than r²SCAN's.", "With spin–orbit coupling a gap in r²SCAN+rVV10 is usually too narrow, so it needn't be nearer the real one than the gap without.", "r²SCAN+rVV10 can choose the wrong magnetic order, or give one to a crystal that really has none."], "caution": "The crystal's structure or ground state is in some doubt; see the notes after the results.", "values": {"mean_charges_e": {"Tl": 0.62, "Ce": 1.87, "Pa": 2.23, "S": -1.21}, "mean_basin_volumes_Å3": {"Tl": 32.0, "Ce": 20.7, "Pa": 20.2, "S": 32.0}}, "structure": {"cell": {"a": 8.352, "c": 22.153}, "sites": [["Tl", "9d", 0.5, 0, 0.5], ["Ce", "9e", 0.5, 0, 0], ["Pa", "3a", 0, 0, 0], ["S", "6c", 0, 0, 0.2651], ["S", "18h", 0.1598, 0.8402, 0.0666]], "relaxed_in": "r²SCAN+rVV10", "starting_structure": "a calculated one from the Alexandria database"}, "ground_state": {"method": "r²SCAN+rVV10", "program": "our DFT code", "energy_above_hull_meV_per_atom": 49, "magnetic_order": "antiferromagnetic", "kind_of_order_is_decided_in_this_method": false}, "notes_on_the_results": {"notes": ["The basins leave out 3% of the cell, where the density is under 0.001 electrons per bohr³.", "The remaining notes are on the crystal's structure and ground state.", "The ground state's moments on protactinium are the spins alone, without the orbital moments that spin–orbit coupling brings. The real moments on protactinium, and their order, may be quite different, or they may vanish.", "The ground state's band edges weren't searched for again with spin–orbit coupling, so its gap with that may be too wide."]}, "run_times": {"this_property": ["Our DFT code, r²SCAN+rVV10 single point with Bader charges (30 atoms, 49 k-points, spin-polarised): 4.8 min on 16 vCPUs (AMD EPYC)."]}}